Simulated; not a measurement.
{"formula": "Ca2Pt4Ge3Si", "space_group": "P-4m2", "property": "relaxed structure and formation energy", "method": {"name": "r²SCAN", "program": "our DFT code", "known_error": "On alloys and other crystals with few anions or none in our tests, it missed measured formation enthalpies by 0.05 eV per atom and volumes by 1.5% on average. Its competing phases and elements may have used any of our builds. Put on one zero, their energies agreed within 0.13 meV per atom in nine of ten, but about one magnetic run in fifty ended in another state."}, "notes": ["A learned potential took the relaxation's first steps, and DFT finished it. No distortion of lower symmetry was looked for, except any that an order of spins or orbitals brings, so the crystal may be unstable against one.", "The values with spin–orbit coupling rest on a further run, with no atom moved. All the others leave it out. In our tests on six compounds, our DFT code and VASP differed by 0.01 eV per atom on average in the coupling's effect on the formation energy.", "The hull is built from a list of measured and predicted phases of these elements, in the same method. Most of those were relaxed by a learned potential and then loosely by DFT, which in a few left the potential's cell as it was.", "In our tests the cohesive energies of 22 transition metals missed by 0.4 eV per atom on average, and a compound carries its elements' errors in proportion.", "The states at the Fermi level are averaged over about 0.1 eV.", "A label such as Pt1 counts that element's sites, in the structure's order.", "The formation energy is relative to fcc Ca, fcc Pt, diamond Ge and diamond Si.", "Our list of phases has no other structure of this formula, so none was compared."], "caution": "Some of these results are doubtful; see the notes after them.", "values": {"formation_energy_eV_per_atom": -0.869, "energy_above_hull_meV_per_atom": 21, "cohesive_energy_eV_per_atom": 5.19, "band_gap_eV": 0.0, "states_at_fermi_level_per_eV_per_atom": 0.41, "unenhanced_sommerfeld_coefficient_mJ_per_K2_per_mol_of_atoms": 0.96, "density_g_per_cm3": 9.97, "volume_Å3_per_atom": 18.43, "magnetic_order": "none", "formation_energy_with_spin_orbit_eV_per_atom": -0.853, "band_gap_with_spin_orbit_eV": 0.0, "states_at_fermi_level_with_spin_orbit_per_eV_per_atom": 0.42, "dimensions_of_bonding": 3, "is_polar": false, "nearest_neighbours_Å": {"Pt–Ge": 2.47, "Pt–Si": 2.47, "Ca–Ge": 3.25}, "neighbours": {"Ca": "6 Ge (4 at 3.25 and 2 at 3.28 Å), 8 Pt (4 at 3.26 and 4 at 3.35 Å) and 2 Si at 3.28 Å [1 more Ge at 3.93 Å]", "Pt1 and Pt2": "4 Ge at 2.52 Å, 4 Pt at 3.01 Å and 4 Ca at 3.35 Å", "Pt3": "3 Ge (2 at 2.47 and 1 at 2.48 Å), 2 Si at 2.47 Å and 4 Ca at 3.26 Å", "Ge1": "4 Pt at 2.47 Å, 4 Si at 3.01 Å and 4 Ca at 3.28 Å", "Ge2": "5 Pt (1 at 2.48 and 4 at 2.52 Å) and 4 Ca at 3.25 Å", "Si": "4 Pt at 2.47 Å, 4 Ge at 3.01 Å and 4 Ca at 3.28 Å"}, "lowest_mixture_of_other_formulas": [{"formula": "CaPt2Ge2", "space_group": "P2_1/c", "share_of_atoms": 0.5, "formation_energy_eV_per_atom": -0.848, "structure_is_from": "OQMD"}, {"formula": "CaPt2GeSi", "space_group": "P4/nmm", "share_of_atoms": 0.5, "formation_energy_eV_per_atom": -0.931, "structure_is_from": "OQMD"}], "energy_above_that_mixture_meV_per_atom": 21}, "structure": {"cell": {"a": 4.262, "c": 10.146}, "sites": [["Ca", "2g", 0, 0.5, 0.2542], ["Pt", "1a", 0, 0, 0], ["Pt", "1b", 0.5, 0.5, 0], ["Pt", "2g", 0, 0.5, 0.6224], ["Ge", "1c", 0.5, 0.5, 0.5], ["Ge", "2g", 0, 0.5, 0.8666], ["Si", "1d", 0, 0, 0.5]], "relaxed_in": "r²SCAN", "before_relaxation": {"source": "a calculated one from the Alexandria database", "space_group": "P-4m2", "cell": {"a": 4.285, "c": 10.279}, "sites": [["Ca", "2g", 0, 0.5, 0.2546], ["Pt", "1a", 0, 0, 0], ["Pt", "1b", 0.5, 0.5, 0], ["Pt", "2g", 0, 0.5, 0.6226], ["Ge", "1c", 0.5, 0.5, 0.5], ["Ge", "2g", 0, 0.5, 0.8655], ["Si", "1d", 0, 0, 0.5]]}}, "notes_on_the_results": {"notes": ["In a separate calculation of its elastic constants at 0 K, a strain lowered the structure's energy, so it came out mechanically unstable. These values are for it undistorted.", "No lower state came from starting with parallel or opposed spins."]}, "run_times": {"relaxation_and_ground_state": ["The learned potential PET-MAD, first guess at the structure, which DFT may not use (10 atoms): 9 s on 4 vCPUs (AMD EPYC).", "Our DFT code, r²SCAN single point, 9 runs (10 atoms): from 12 s (64 k-points, spin-polarised) to 27 s (486 k-points) on 4 vCPUs (AMD EPYC), summing to 2.9 min.", "Our DFT code, r²SCAN single point, 3 runs (20 atoms, spin-polarised, light settings): from 20 s (98 k-points) to 26 s (128 k-points) on 16 vCPUs (AMD EPYC), summing to 71 s.", "Our DFT code, r²SCAN relaxation (10 atoms, 196 k-points, 5 steps): 26 s on 4 vCPUs (AMD EPYC).", "Our DFT code, r²SCAN relaxation (10 atoms, 486 k-points, 5 steps): 14 s on 16 vCPUs (AMD EPYC).", "Our DFT code, r²SCAN single point with band energies (10 atoms, 256 k-points, bands at 126 k-points): 18 s on 16 vCPUs (AMD EPYC).", "Our DFT code, r²SCAN single point with density of states (10 atoms, 147 k-points, 1,176-point k-mesh for the density of states): 21 s on 4 vCPUs (AMD EPYC).", "Our DFT code, r²SCAN+SOC single point with density of states (10 atoms, 147 k-points, 1,176-point k-mesh for the density of states): 37 s on 16 vCPUs (AMD EPYC).", "Together these used 52 vCPU-minutes."]}}